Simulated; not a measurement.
{"material": "amorphous Lu₀.₈Hf₀.₂O₁.₆ on Ge", "family": "amorphous insulators on silicon, germanium and other cubic channels", "design": {"channel": "Ge", "host": "Lu", "guest": "Hf", "share": 0.2, "nitrogen": 0}, "what": "one periodic stack of amorphous Lu₀.₈Hf₀.₂O₁.₆ and Ge(001), with two interfaces", "formula": "Hf9Lu36Ge88O88", "method": "A stack is periodic, with two abrupt interfaces on Ge(001), and has no native oxide, interlayer, hydrogen or fixed charge. The insulator has just enough extra anions to take the electrons of the faces' cut bonds. The insulator was melted and quenched between the faces by the learned potential PET-MAD, with every mass set to 25 u, under restraints that keep the channel whole, its back bonds free of anions, the anions apart and the film unpolarised. Then r²SCAN relaxed it for up to about eight steps at one k-point, with the channel's inner planes held, and lined up the two sides by the potentials at their atoms. The insulator's edges are medians over 6 cells of the glass alone, which PET-MAD quenched and r²SCAN relaxed. They are from PBE0 with 1/ε∞ of exact exchange, in one snapshot of PET-MAD's zero-point and 300 K vibrations. The channel's edges are HSE06's at r²SCAN's lattice, with the valence edge raised as spin–orbit coupling raises r²SCAN's. The code is our DFT code, but for the channel's lattice and spin–orbit shift and the glass's ε∞, which are VASP's.", "check_against_measurements": {"summary": "This method failed its check, against internal photoemission from one group on 12 channels and photoemission from seven groups on silicon. Between channels, a change in the insulator's conduction edge over the channel's valence edge was 0.68 eV off (root mean square), where 0.5 was allowed and predicting no change gives 0.70. A change of insulator was 0.69 eV off for electrons, against 0.64, and 0.87 for holes, against 0.92. Without silica, both were about twice as far off as predicting no change. Against internal photoemission, the conduction edges of insulators other than silica lay 0.5 eV too low on silicon, on average, and 0.5 eV too high on germanium. Barriers for holes were 0.7 eV too high on average, and Al₂O₃'s and HfO₂'s on silicon 0.9 to 2.3 eV too high. Nine of the alloy channels weren't compared, SiGe among them. The channel's gap, which the barrier for electrons subtracts, is unchecked, as are the density, the permittivity and the bonds.", "properties": {}}, "caveats": ["The potential feels no long-range field, and it sets where the ions near the interface end up, and so the interface's dipole. Melting eight pairs again in r²SCAN moved their mean barriers by up to 0.7 eV, and the standard errors leave that out.", "A stack has a gap if r²SCAN gives it over 0.3 eV at its one k-point. The others are averaged in, and the mean is unsound if they are the majority.", "By our own rule, a cell is partly crystallised if its cations' strongest Bragg peak is over half a perfect crystal's. Glassy ones have 0.15 to 0.4 of it, and some lie between.", "The hybrid's gaps of these glasses can miss those of real films by about 2 eV either way. Silica's is 9.9 eV against a measured 8.9 (Afanas'ev and Stesmans, 2000)."], "this_stack": {"electron_barrier_ev": 2.887, "hole_barrier_ev": 2.309, "r2scan_gap_at_one_k_point_ev": 1.003}, "mean_of_all_stacks": {"electron_barrier_ev": 2.73, "hole_barrier_ev": 2.466, "percent_with_a_gap": 100.0}, "partly_crystallised": false, "strongest_bragg_peak_of_the_cations": 0.303, "mean_atom_of_the_channel_faces": {"bonds_to_insulator_anions": 2.062, "bonds_to_insulator_cations": 0.0, "bonds_along_the_face": 0.0, "share_with_under_four_bonds": 0.062}, "largest_force_left_ev_angstrom": 0.598, "quench_ps": 13.8, "structure_from_learned_potential": {"lattice_angstrom": [[11.361, 0.0, 0.0], [0.0, 11.361, 0.0], [0.0, 0.0, 30.269]], "sites_fractional": [["Ge", 0.9882, 0.9746, 0.459], ["Ge", 0.2903, 0.2686, 0.472], ["Ge", 0.011, 0.5142, 0.4713], ["Ge", 0.2794, 0.7708, 0.4608], ["Ge", 0.5052, 0.9998, 0.4684], ["Ge", 0.7386, 0.2248, 0.4749], ["Ge", 0.4903, 0.4916, 0.4682], ["Ge", 0.7818, 0.7543, 0.4751], ["Ge", 0.141, 0.3827, 0.4268], ["Ge", 0.3814, 0.1247, 0.422], ["Ge", 0.1291, 0.8676, 0.4154], ["Ge", 0.3823, 0.6211, 0.4181], ["Ge", 0.6371, 0.3759, 0.4268], ["Ge", 0.8748, 0.1278, 0.422], ["Ge", 0.6351, 0.8675, 0.4269], ["Ge", 0.8745, 0.6175, 0.4221], ["Ge", 0.0076, 0.2567, 0.3787], ["Ge", 0.2529, 0.0037, 0.3748], ["Ge", 0.9965, 0.7433, 0.374], ["Ge", 0.2506, 0.5012, 0.3742], ["Ge", 0.5062, 0.2544, 0.3773], ["Ge", 0.7492, 0.9992, 0.3765], ["Ge", 0.5082, 0.7524, 0.376], ["Ge", 0.7499, 0.4981, 0.3758], ["Ge", 0.125, 0.125, 0.3284], ["Ge", 0.375, 0.375, 0.3284], ["Ge", 0.125, 0.625, 0.3284], ["Ge", 0.375, 0.875, 0.3284], ["Ge", 0.625, 0.125, 0.3284], ["Ge", 0.875, 0.375, 0.3284], ["Ge", 0.625, 0.625, 0.3284], ["Ge", 0.875, 0.875, 0.3284], ["Ge", 0.0, 0.0, 0.2815], ["Ge", 0.25, 0.25, 0.2815], ["Ge", 0.0, 0.5, 0.2815], ["Ge", 0.25, 0.75, 0.2815], ["Ge", 0.5, 0.0, 0.2815], ["Ge", 0.75, 0.25, 0.2815], ["Ge", 0.5, 0.5, 0.2815], ["Ge", 0.75, 0.75, 0.2815], ["Ge", 0.125, 0.375, 0.2346], ["Ge", 0.375, 0.125, 0.2346], ["Ge", 0.125, 0.875, 0.2346], ["Ge", 0.375, 0.625, 0.2346], ["Ge", 0.625, 0.375, 0.2346], ["Ge", 0.875, 0.125, 0.2346], ["Ge", 0.625, 0.875, 0.2346], ["Ge", 0.875, 0.625, 0.2346], ["Ge", 0.0, 0.25, 0.1877], ["Ge", 0.25, 0.0, 0.1877], ["Ge", 0.0, 0.75, 0.1877], ["Ge", 0.25, 0.5, 0.1877], ["Ge", 0.5, 0.25, 0.1877], ["Ge", 0.75, 0.0, 0.1877], ["Ge", 0.5, 0.75, 0.1877], ["Ge", 0.75, 0.5, 0.1877], ["Ge", 0.125, 0.125, 0.1407], ["Ge", 0.375, 0.375, 0.1407], ["Ge", 0.125, 0.625, 0.1407], ["Ge", 0.375, 0.875, 0.1407], ["Ge", 0.625, 0.125, 0.1407], ["Ge", 0.875, 0.375, 0.1407], ["Ge", 0.625, 0.625, 0.1407], ["Ge", 0.875, 0.875, 0.1407], ["Ge", 0.0041, 0.004, 0.0923], ["Ge", 0.247, 0.253, 0.0923], ["Ge", 0.995, 0.5067, 0.0947], ["Ge", 0.2405, 0.759, 0.0949], ["Ge", 0.4957, 0.001, 0.0924], ["Ge", 0.7507, 0.2531, 0.0924], ["Ge", 0.5004, 0.5032, 0.0929], ["Ge", 0.7434, 0.7489, 0.0929], ["Ge", 0.1212, 0.3895, 0.048], ["Ge", 0.3575, 0.1127, 0.0453], ["Ge", 0.1164, 0.8738, 0.0428], ["Ge", 0.3681, 0.6347, 0.0524], ["Ge", 0.6285, 0.3819, 0.0452], ["Ge", 0.8833, 0.133, 0.045], ["Ge", 0.617, 0.871, 0.0441], ["Ge", 0.8787, 0.6344, 0.0461], ["Ge", 0.0027, 0.2732, 0.9968], ["Ge", 0.2593, 0.9628, 0.9851], ["Ge", 0.9189, 0.8207, 0.0049], ["Ge", 0.2359, 0.5317, 0.003], ["Ge", 0.5087, 0.2309, 0.0076], ["Ge", 0.7536, 0.9996, 0.002], ["Ge", 0.4699, 0.7559, 0.9982], ["Ge", 0.7845, 0.4828, 0.9977], ["Lu", 0.5843, 0.3289, 0.7247], ["Lu", 0.2615, 0.3009, 0.7028], ["Hf", 0.1202, 0.0592, 0.9065], ["O", 0.5871, 0.654, 0.7798], ["O", 0.1351, 0.1545, 0.679], ["O", 0.6198, 0.0234, 0.6271], ["O", 0.6982, 0.9424, 0.7106], ["O", 0.4321, 0.2158, 0.7082], ["O", 0.2557, 0.4505, 0.7911], ["O", 0.0063, 0.3538, 0.8689], ["O", 0.1046, 0.2193, 0.9571], ["O", 0.689, 0.7607, 0.6206], ["O", 0.1846, 0.629, 0.9614], ["Hf", 0.9076, 0.2182, 0.8453], ["Lu", 0.7108, 0.3152, 0.6027], ["Hf", 0.5316, 0.7873, 0.8207], ["Lu", 0.6332, 0.6464, 0.9015], ["O", 0.4835, 0.6117, 0.8612], ["O", 0.3557, 0.0288, 0.5995], ["O", 0.3604, 0.73, 0.7836], ["Lu", 0.2869, 0.287, 0.9333], ["O", 0.8979, 0.3815, 0.9728], ["Lu", 0.4648, 0.139, 0.6457], ["O", 0.861, 0.6633, 0.7613], ["Lu", 0.8109, 0.9329, 0.8784], ["O", 0.3926, 0.865, 0.8528], ["O", 0.5635, 0.4028, 0.7932], ["O", 0.8364, 0.1756, 0.6161], ["Lu", 0.4269, 0.0805, 0.7572], ["O", 0.3258, 0.2839, 0.6316], ["O", 0.1871, 0.9557, 0.8607], ["O", 0.0694, 0.3941, 0.7035], ["O", 0.496, 0.5762, 0.5168], ["O", 0.9894, 0.6002, 0.8796], ["Lu", 0.6228, 0.2363, 0.827], ["Lu", 0.3904, 0.3378, 0.5707], ["Lu", 0.3136, 0.8276, 0.7177], ["O", 0.5042, 0.9855, 0.5276], ["O", 0.2545, 0.2311, 0.5265], ["O", 0.246, 0.7296, 0.5167], ["O", 0.9666, 0.832, 0.8676], ["Lu", 0.3662, 0.5789, 0.6663], ["O", 0.1299, 0.9198, 0.9494], ["O", 0.7928, 0.8419, 0.8111], ["O", 0.4182, 0.1782, 0.8198], ["O", 0.7582, 0.2919, 0.8904], ["Lu", 0.3428, 0.5825, 0.9098], ["O", 0.9915, 0.418, 0.6034], ["O", 0.0021, 0.9437, 0.5909], ["O", 0.4205, 0.4573, 0.7154], ["O", 0.2306, 0.1789, 0.8772], ["Hf", 0.7645, 0.0919, 0.6717], ["Lu", 0.0007, 0.2721, 0.6524], ["O", 0.2391, 0.9385, 0.7695], ["O", 0.7871, 0.9646, 0.5562], ["O", 0.7703, 0.0904, 0.8367], ["O", 0.2367, 0.6283, 0.6139], ["O", 0.7987, 0.3248, 0.8076], ["O", 0.4525, 0.7308, 0.6815], ["O", 0.2719, 0.4192, 0.8813], ["O", 0.9564, 0.0844, 0.8883], ["O", 0.6282, 0.1138, 0.4816], ["Lu", 0.7271, 0.9966, 0.7784], ["O", 0.0733, 0.1862, 0.5909], ["O", 0.2189, 0.6796, 0.8708], ["O", 0.4821, 0.2587, 0.9504], ["O", 0.7308, 0.4927, 0.5844], ["O", 0.4476, 0.759, 0.5747], ["O", 0.0266, 0.6278, 0.5114], ["Lu", 0.6106, 0.6359, 0.5737], ["Lu", 0.1704, 0.0309, 0.6232], ["Lu", 0.9049, 0.5487, 0.5655], ["O", 0.9901, 0.4839, 0.789], ["O", 0.8561, 0.9383, 0.6555], ["Lu", 0.0944, 0.0611, 0.744], ["O", 0.7559, 0.6966, 0.5286], ["Lu", 0.0721, 0.7427, 0.9179], ["O", 0.8842, 0.1919, 0.7024], ["O", 0.2031, 0.8612, 0.5827], ["O", 0.3595, 0.8952, 0.4816], ["O", 0.6421, 0.8133, 0.8751], ["O", 0.6208, 0.1617, 0.7615], ["O", 0.4976, 0.6644, 0.9524], ["O", 0.0556, 0.013, 0.5091], ["O", 0.3278, 0.4461, 0.9687], ["O", 0.3721, 0.8588, 0.973], ["O", 0.7411, 0.5338, 0.9454], ["Lu", 0.5718, 0.8674, 0.6666], ["O", 0.4506, 0.5186, 0.6002], ["O", 0.9633, 0.4087, 0.5118], ["Lu", 0.0535, 0.5918, 0.7353], ["Lu", 0.9335, 0.0922, 0.5593], ["O", 0.2443, 0.1849, 0.7581], ["Lu", 0.1159, 0.749, 0.6444], ["Hf", 0.3603, 0.8968, 0.5549], ["O", 0.0876, 0.7052, 0.7971], ["Lu", 0.7243, 0.5252, 0.7836], ["O", 0.9767, 0.7063, 0.6855], ["Hf", 0.3289, 0.6099, 0.5611], ["Lu", 0.0642, 0.814, 0.5381], ["Lu", 0.1051, 0.3438, 0.5544], ["Hf", 0.2344, 0.8141, 0.8225], ["O", 0.6459, 0.237, 0.6641], ["O", 0.7772, 0.2209, 0.5329], ["O", 0.9345, 0.9634, 0.7491], ["O", 0.9626, 0.7204, 0.5895], ["Lu", 0.4263, 0.5392, 0.7835], ["O", 0.2973, 0.0703, 0.9427], ["O", 0.5456, 0.9362, 0.7867], ["Lu", 0.6585, 0.1735, 0.9287], ["O", 0.4156, 0.361, 0.4883], ["O", 0.5592, 0.1071, 0.8803], ["O", 0.2504, 0.4598, 0.5471], ["Lu", 0.3867, 0.0441, 0.8735], ["Hf", 0.8365, 0.8483, 0.6015], ["Lu", 0.8644, 0.458, 0.8952], ["O", 0.9078, 0.7689, 0.9507], ["O", 0.6351, 0.1345, 0.9993], ["Lu", 0.9169, 0.3366, 0.7512], ["O", 0.774, 0.5859, 0.851], ["O", 0.1741, 0.9049, 0.6763], ["Lu", 0.259, 0.276, 0.8182], ["O", 0.5506, 0.239, 0.5803], ["O", 0.7557, 0.0095, 0.9434], ["O", 0.4324, 0.9779, 0.6936], ["O", 0.0097, 0.195, 0.7914], ["O", 0.2159, 0.6613, 0.701], ["Hf", 0.9133, 0.7051, 0.8249], ["Lu", 0.64, 0.0778, 0.5574], ["Lu", 0.1205, 0.5094, 0.8407], ["O", 0.9082, 0.8504, 0.4849], ["O", 0.7538, 0.4205, 0.7257], ["Lu", 0.8623, 0.8211, 0.7193]]}, "structure_after_r2scan": {"lattice_angstrom": [[11.361, 0.0, 0.0], [0.0, 11.361, 0.0], [0.0, 0.0, 30.269]], "sites_fractional": [["Ge", 0.9833, 0.9758, 0.4576], ["Ge", 0.2849, 0.2722, 0.471], ["Ge", 0.0049, 0.5167, 0.4696], ["Ge", 0.272, 0.773, 0.4596], ["Ge", 0.498, 0.0007, 0.4666], ["Ge", 0.7307, 0.2249, 0.4725], ["Ge", 0.4829, 0.4945, 0.4674], ["Ge", 0.7763, 0.7562, 0.4733], ["Ge", 0.1379, 0.3865, 0.4266], ["Ge", 0.3753, 0.1271, 0.4218], ["Ge", 0.1234, 0.8692, 0.4146], ["Ge", 0.3777, 0.6242, 0.4177], ["Ge", 0.6313, 0.3795, 0.4269], ["Ge", 0.871, 0.1294, 0.4215], ["Ge", 0.63, 0.8696, 0.427], ["Ge", 0.8694, 0.6189, 0.4211], ["Ge", 0.0064, 0.2564, 0.3781], ["Ge", 0.2516, 0.003, 0.374], ["Ge", 0.9943, 0.7422, 0.3732], ["Ge", 0.2499, 0.5014, 0.3733], ["Ge", 0.5037, 0.254, 0.3769], ["Ge", 0.7472, 0.9979, 0.376], ["Ge", 0.5074, 0.7524, 0.3753], ["Ge", 0.7476, 0.4968, 0.3747], ["Ge", 0.125, 0.125, 0.3284], ["Ge", 0.375, 0.375, 0.3284], ["Ge", 0.125, 0.625, 0.3284], ["Ge", 0.375, 0.875, 0.3284], ["Ge", 0.625, 0.125, 0.3284], ["Ge", 0.875, 0.375, 0.3284], ["Ge", 0.625, 0.625, 0.3284], ["Ge", 0.875, 0.875, 0.3284], ["Ge", 0.0, 0.0, 0.2815], ["Ge", 0.25, 0.25, 0.2815], ["Ge", 0.0, 0.5, 0.2815], ["Ge", 0.25, 0.75, 0.2815], ["Ge", 0.5, 0.0, 0.2815], ["Ge", 0.75, 0.25, 0.2815], ["Ge", 0.5, 0.5, 0.2815], ["Ge", 0.75, 0.75, 0.2815], ["Ge", 0.125, 0.375, 0.2346], ["Ge", 0.375, 0.125, 0.2346], ["Ge", 0.125, 0.875, 0.2346], ["Ge", 0.375, 0.625, 0.2346], ["Ge", 0.625, 0.375, 0.2346], ["Ge", 0.875, 0.125, 0.2346], ["Ge", 0.625, 0.875, 0.2346], ["Ge", 0.875, 0.625, 0.2346], ["Ge", 0.0, 0.25, 0.1877], ["Ge", 0.25, 0.0, 0.1877], ["Ge", 0.0, 0.75, 0.1877], ["Ge", 0.25, 0.5, 0.1877], ["Ge", 0.5, 0.25, 0.1877], ["Ge", 0.75, 0.0, 0.1877], ["Ge", 0.5, 0.75, 0.1877], ["Ge", 0.75, 0.5, 0.1877], ["Ge", 0.125, 0.125, 0.1407], ["Ge", 0.375, 0.375, 0.1407], ["Ge", 0.125, 0.625, 0.1407], ["Ge", 0.375, 0.875, 0.1407], ["Ge", 0.625, 0.125, 0.1407], ["Ge", 0.875, 0.375, 0.1407], ["Ge", 0.625, 0.625, 0.1407], ["Ge", 0.875, 0.875, 0.1407], ["Ge", 0.0005, 0.004, 0.0929], ["Ge", 0.2454, 0.2524, 0.0926], ["Ge", 0.9969, 0.5011, 0.0968], ["Ge", 0.2449, 0.7552, 0.0971], ["Ge", 0.4964, 0.9991, 0.0916], ["Ge", 0.7504, 0.2519, 0.0919], ["Ge", 0.4993, 0.5046, 0.0934], ["Ge", 0.7435, 0.7506, 0.0924], ["Ge", 0.1172, 0.3853, 0.0479], ["Ge", 0.3542, 0.1131, 0.0452], ["Ge", 0.1363, 0.8857, 0.0479], ["Ge", 0.3643, 0.6303, 0.0514], ["Ge", 0.6244, 0.3822, 0.0451], ["Ge", 0.8801, 0.1288, 0.0431], ["Ge", 0.6138, 0.865, 0.0413], ["Ge", 0.87, 0.6159, 0.0496], ["Ge", 0.995, 0.2739, 0.9964], ["Ge", 0.2605, 0.9743, 0.9853], ["Ge", 0.9925, 0.7576, 0.013], ["Ge", 0.2217, 0.5349, 0.0037], ["Ge", 0.4965, 0.2392, 0.0084], ["Ge", 0.728, 0.0173, 0.0018], ["Ge", 0.4593, 0.7533, 0.9967], ["Ge", 0.7758, 0.4807, 0.9964], ["Lu", 0.5747, 0.3391, 0.7215], ["Lu", 0.2478, 0.3036, 0.7013], ["Hf", 0.1064, 0.0558, 0.9068], ["O", 0.5769, 0.6609, 0.7799], ["O", 0.1248, 0.1589, 0.6767], ["O", 0.6059, 0.0304, 0.6244], ["O", 0.6822, 0.9499, 0.7074], ["O", 0.424, 0.2257, 0.7055], ["O", 0.2462, 0.4503, 0.791], ["O", 0.9968, 0.3602, 0.8684], ["O", 0.0955, 0.2207, 0.9561], ["O", 0.6778, 0.7666, 0.6189], ["O", 0.153, 0.6418, 0.9695], ["Hf", 0.904, 0.2224, 0.843], ["Lu", 0.703, 0.3199, 0.5996], ["Hf", 0.518, 0.7984, 0.8167], ["Lu", 0.6176, 0.6462, 0.8985], ["O", 0.4695, 0.6009, 0.86], ["O", 0.3451, 0.033, 0.5978], ["O", 0.3514, 0.7338, 0.7835], ["Lu", 0.2723, 0.285, 0.9316], ["O", 0.8879, 0.3799, 0.9722], ["Lu", 0.4535, 0.1465, 0.6432], ["O", 0.8496, 0.6708, 0.7617], ["Lu", 0.7734, 0.9463, 0.8761], ["O", 0.3758, 0.8806, 0.8494], ["O", 0.5577, 0.4095, 0.7906], ["O", 0.8261, 0.1768, 0.613], ["Lu", 0.4264, 0.0931, 0.755], ["O", 0.3143, 0.2888, 0.6292], ["O", 0.1413, 0.9135, 0.8703], ["O", 0.0603, 0.3945, 0.7012], ["O", 0.4868, 0.5784, 0.516], ["O", 0.9782, 0.6088, 0.8792], ["Lu", 0.6196, 0.2467, 0.8249], ["Lu", 0.3827, 0.3454, 0.5693], ["Lu", 0.2996, 0.8365, 0.7172], ["O", 0.4939, 0.9899, 0.5258], ["O", 0.2474, 0.235, 0.5253], ["O", 0.2364, 0.7332, 0.5154], ["O", 0.9163, 0.8311, 0.8761], ["Lu", 0.3541, 0.5856, 0.6661], ["O", 0.1215, 0.9369, 0.9574], ["O", 0.7696, 0.8514, 0.8099], ["O", 0.4124, 0.1852, 0.8202], ["O", 0.7442, 0.3031, 0.8891], ["Lu", 0.3321, 0.5749, 0.9071], ["O", 0.9792, 0.4195, 0.6005], ["O", 0.9922, 0.9466, 0.5896], ["O", 0.4109, 0.4649, 0.7148], ["O", 0.2167, 0.1642, 0.8735], ["Hf", 0.7526, 0.0969, 0.6682], ["Lu", 0.9901, 0.2742, 0.6499], ["O", 0.2094, 0.9328, 0.7709], ["O", 0.7768, 0.9671, 0.5544], ["O", 0.7638, 0.1024, 0.8326], ["O", 0.2241, 0.631, 0.6134], ["O", 0.794, 0.332, 0.8067], ["O", 0.4376, 0.7394, 0.6805], ["O", 0.2589, 0.4109, 0.8796], ["O", 0.9463, 0.0917, 0.8878], ["O", 0.6208, 0.1146, 0.4792], ["Lu", 0.7231, 0.0076, 0.7742], ["O", 0.0633, 0.1889, 0.5882], ["O", 0.2098, 0.674, 0.8709], ["O", 0.4719, 0.2641, 0.9508], ["O", 0.7212, 0.4983, 0.5828], ["O", 0.4376, 0.7651, 0.5735], ["O", 0.0183, 0.6314, 0.5093], ["Lu", 0.6001, 0.6405, 0.5727], ["Lu", 0.1599, 0.035, 0.621], ["Lu", 0.8946, 0.5515, 0.563], ["O", 0.9827, 0.4849, 0.7862], ["O", 0.8434, 0.9415, 0.6535], ["Lu", 0.0823, 0.0601, 0.7404], ["O", 0.7465, 0.6971, 0.5262], ["Lu", 0.0638, 0.7602, 0.9132], ["O", 0.8726, 0.1948, 0.6999], ["O", 0.194, 0.8627, 0.582], ["O", 0.3522, 0.8973, 0.4796], ["O", 0.617, 0.8168, 0.8749], ["O", 0.6121, 0.172, 0.7591], ["O", 0.4823, 0.6623, 0.9504], ["O", 0.0499, 0.0117, 0.5081], ["O", 0.3034, 0.4492, 0.9658], ["O", 0.3673, 0.8635, 0.9738], ["O", 0.7344, 0.5425, 0.9456], ["Lu", 0.5567, 0.8742, 0.663], ["O", 0.4406, 0.5257, 0.5996], ["O", 0.9549, 0.4116, 0.5097], ["Lu", 0.0398, 0.6031, 0.7358], ["Lu", 0.9242, 0.094, 0.5564], ["O", 0.2389, 0.181, 0.7556], ["Lu", 0.1037, 0.7543, 0.6435], ["Hf", 0.3496, 0.9016, 0.5533], ["O", 0.0688, 0.712, 0.7999], ["Lu", 0.7155, 0.5316, 0.7818], ["O", 0.9626, 0.712, 0.6844], ["Hf", 0.3176, 0.616, 0.5609], ["Lu", 0.0556, 0.8147, 0.5364], ["Lu", 0.0972, 0.3477, 0.5521], ["Hf", 0.2201, 0.8128, 0.8219], ["O", 0.6371, 0.2441, 0.6612], ["O", 0.7687, 0.2239, 0.5304], ["O", 0.9148, 0.9694, 0.7469], ["O", 0.9529, 0.7222, 0.5878], ["Lu", 0.416, 0.5412, 0.7839], ["O", 0.296, 0.0749, 0.9405], ["O", 0.5375, 0.9468, 0.7849], ["Lu", 0.6491, 0.1899, 0.9293], ["O", 0.4109, 0.3622, 0.487], ["O", 0.5646, 0.1089, 0.8801], ["O", 0.2417, 0.4661, 0.545], ["Lu", 0.3911, 0.0533, 0.8733], ["Hf", 0.8272, 0.8517, 0.5997], ["Lu", 0.8543, 0.4637, 0.8937], ["O", 0.9251, 0.7841, 0.9642], ["O", 0.6249, 0.1422, 0.0008], ["Lu", 0.9077, 0.3406, 0.7485], ["O", 0.7611, 0.5911, 0.8502], ["O", 0.1587, 0.9125, 0.676], ["Lu", 0.2451, 0.273, 0.8163], ["O", 0.5415, 0.2453, 0.5778], ["O", 0.7421, 0.0198, 0.9439], ["O", 0.4183, 0.9853, 0.6929], ["O", 0.0057, 0.1983, 0.7898], ["O", 0.2028, 0.6705, 0.7008], ["Hf", 0.8916, 0.7153, 0.8267], ["Lu", 0.6303, 0.0822, 0.5551], ["Lu", 0.1064, 0.5107, 0.8395], ["O", 0.9023, 0.8518, 0.4831], ["O", 0.7463, 0.4278, 0.724], ["Lu", 0.8444, 0.824, 0.7168]]}, "definitions": "The barrier for holes is the channel's valence edge less the insulator's, and that for electrons is the insulator's conduction edge less the channel's. By our own rule, the glass's valence edge passes over one filled level for every 20 anions, which in oxides usually puts it 0.2 to 0.7 eV under the highest, and with nitrogen can put it further. Its conduction edge passes over up to as many empty levels that are spread over fewer than ten atoms.", "run_times": ["r²SCAN and HSE06 on the channel's crystal in our DFT code (8 atoms): 44 s on 16 vCPUs (Intel Xeon).", "melt, quench and vibrations of the glass with PET-MAD, 6 runs (104 atoms): 2,492 to 2,646 s each on 4 vCPUs (AMD EPYC).", "r²SCAN relaxation of the glass in our DFT code, 6 runs (104 atoms): 141 to 782 s each on 16 vCPUs (AMD EPYC, Intel Xeon).", "levels of the glass in our DFT code, once with HSE06 and twice with dielectric-dependent PBE0, 6 runs (104 atoms): 577 to 1,160 s each on 16 vCPUs (AMD EPYC, Intel Xeon).", "melt and quench of the insulator on the channel with PET-MAD, 10 runs (221 atoms): 728 to 1,458 s each on 16 vCPUs (AMD EPYC, Intel Xeon).", "r²SCAN relaxation of the stack in our DFT code, 10 runs (221 atoms): 308 to 902 s each on 16 vCPUs (AMD EPYC, Intel Xeon)."]}